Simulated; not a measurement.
{"property": "core-level binding energies and their shifts (XPS)", "surface": "bare Al(111)", "species": "Pt(MeCp)Me3 (trimethyl(methylcyclopentadienyl)platinum), after a reaction on the surface. It is split into C3H9Pt (bonded to the surface's Al) and C6H7 (bonded to the surface's Al). Within the adsorbate 5 Pt–C bonds opened. Within the slab 8 Al–Al bonds opened and 2 Al–Al bonds formed.", "structure_from": "r²SCAN+rVV10 in our DFT code relaxed it, after a search with a learned potential. That search was for the whole adsorbate and met this product on the way, so other products may lie lower, and the barrier to it wasn't calculated. In that functional it lies at -1.92 eV from the clean slab and the free adsorbate.", "series": ["Core levels of the products of the adsorption of Pt(MeCp)Me3 on the close-packed faces of bare metals, changing the metal"], "slab": "The slab was cut from the bulk crystal, with 4 atomic layers. The lowest 2 are held at the bulk's places. Here its cell has 64 Al, Pt, 9 C and 16 H in all, on 1.10 nm², which makes 0.91 of the added species per nm².", "definition": "A binding energy is the energy that takes one electron out of that atom's core shell, with the other electrons relaxed and the nuclei held, as in the main line of an X-ray photoelectron spectrum (XPS). It counts from the Fermi level. For a shift from a gas, the clean face's work function is added. A shift is this line less the other, so that a positive one is a higher binding energy. Its initial-state part is the change in the depth of the shell's Kohn–Sham level without a hole, and its final-state part is the rest, which is negative where the hole is better screened. Satellites, multiplets and vibrations are left out.", "method": "Plane-wave PAW DFT in VASP 6.6.1, in r²SCAN, RPBE and PBEsol, all on that one structure, with a cutoff of 450 eV, real-space projectors, Gaussian smearing of 0.15 eV, a Γ-centred 3×3 mesh, and the Coulomb kernel cut off across the vacuum. The PAW files are Al_GW, Pt, C and H. Each energy is the difference of two self-consistent total energies, with and without the hole (ΔSCF). The hole is spherical and has no spin, and the rest of the core is frozen. The runs have no spin. The electron goes to the Fermi level. Our own classical correction, for a charge and its mirror image with the calculated dipole, takes out the repulsion of the hole's periodic images. Charges are Bader's, from critic2, and count the hole's own. They're only a rough guide to a shift, since a hole makes its atom's basin swell, and the border between two atoms of one element moves easily. So a species' gain of Bader electrons overstates what the hole draws from the slab, most of all where its atom is bonded to the surface. A bond here is a distance within about 0.4 Å of the sum of two covalent radii.", "scale": "The calculation gives only differences, so each functional is made to match one measured line of each element, which no shift depends on: Pt 4f7/2 at 71.07 eV from the Fermi level in platinum (as given by NIST Technical Note 1289); C 1s at 290.84 eV in CH4 gas (as given by Wang and Chong, 2025); Al 2p3/2 at 72.7 eV from the Fermi level in aluminium (as given by Preobrajenski et al., 2021).", "known_errors": "Our lab check was on faces of metals, clean and with atoms or small molecules. r²SCAN missed 19 measured shifts of the substrate's own top atoms by 0.07 eV on average, or 20% of their mean size (RPBE by 0.06 eV and PBEsol by 0.06 eV), and by 0.1 at most, and had the right sign in 15 of the 15 of 0.2 eV or more. It missed 34 binding energies by 0.20 eV on average, or 0.05% (RPBE by 0.26 eV and PBEsol by 0.27 eV), and by 0.7 at most. In a change of those from one species or surface to another it missed by 0.29 eV, or 23% of the changes' mean size. That met our own marks. It had no case like this one, with such a species on this sort of substrate, so these values' errors may be larger. A transition metal's own line in a compound is less sure: r²SCAN missed 6 measured shifts of Ti, Cr, Fe and Co between gases by 0.45 eV on average, or 18% (HSE06 by 0.30 eV). The scale of Pt is set in a metallic crystal, and carries over to other materials less well. On such scales r²SCAN's binding energies of gases were off from measurements by -0.1 to +0.1 eV for Sn, -1.2 to -0.3 eV for Ti, -1.1 to -0.3 eV for Cr, +0.3 to +0.4 eV for Fe and +0.2 to +0.9 eV for Co (at most 0.3%), and no other element was tested. A distance between such a line and another element's has that error too, and shifts between like compounds should be surer. On the molecules by which we chose the PAW files, r²SCAN's shifts differed on average from those of all-electron PySCF, whose whole core relaxes, by 0.03 eV for Pt (2%; 3 molecules; 0.05 eV in the final-state part alone), 0.05 eV for C (1%; 10 molecules; 0.03 eV in the final-state part alone) and 0.15 eV for Al (6%; 6 molecules; 0.09 eV in the final-state part alone). In tests on Al, Cu or Ru, a line moved by 0.02 eV on average and 0.07 at most with the holes twice as far apart, at the same coverage (6 holes, in PBEsol); by 0.01 eV on average and 0.02 at most with a finer k-mesh (6 holes, in PBEsol); by 0.04 eV on average and 0.14 at most with a cutoff of 600 eV and exact projectors (6 holes, in r²SCAN). At the top of a tall species the holes' distance moved one by 0.11 eV. No thicker slab of a metal was tested. No shift of a surface species from a free molecule was checked against measurements, and such a one also has the error of the face's vacuum level. The lines are for this coverage, and include the field of the species in the other cells. In three PBEsol tests outside metals, a quarter of the coverage moved a line by 0.14 to 0.37 eV, or 14 to 27% of the species' change to the vacuum level. A line also depends on its structure: bonds 0.02 Å shorter moved one molecule's Hf 4f by 0.22 eV.", "substrate": {"about": "Its own lines are of a hole in a supercell of 64 atoms of the bulk crystal, at the slab's calculated lattice. The scales' crystals have lattices of their own, so even a pure metal's line can differ a little from the one that sets its scale.", "binding_energy_eV": {"Al 2p3/2": {"r²SCAN": 72.65, "RPBE": 72.64, "PBEsol": 72.64}}, "clean_face's_work_function_eV": {"r²SCAN": 4.07, "RPBE": 3.97, "PBEsol": 4.1}, "work_function_with_the_species_in_r²SCAN_eV": 3.56}, "lines": [{"line": "Pt 4f7/2", "atom": "Pt1", "which_is": "Pt in C3H9Pt, bonded to 3 C, and to 4 Al of the surface", "atoms_like_it_with_itself": 1, "bond_lengths_ang": {"C": [2.13, 2.15, 2.2], "surface Al": [2.52, 2.53, 2.56, 2.62]}, "height_over_the_clean_face's_outermost_heavy_atom_ang": 2.0, "binding_energy_eV": {"r²SCAN": 72.89, "RPBE": 72.69, "PBEsol": 72.61}, "shifts": [{"from": "free Pt(MeCp)Me3's Pt bonded to 8 C", "eV": {"r²SCAN": -2.03, "RPBE": -2.06, "PBEsol": -2.0}, "initial-state_part_in_r²SCAN_eV": 0.62, "final-state_part_in_r²SCAN_eV": -2.65}], "in_r²SCAN": {"bader_charge_without_and_with_the_hole_e": [-1.54, -1.34], "species'_gain_of_bader_electrons_with_the_hole": 0.69, "correction_for_the_hole's_images_already_included_eV": 0.0}}, {"line": "C 1s", "atom": "C2", "which_is": "C in C6H7, bonded to H and 2 C, and to Al of the surface", "atoms_like_it_with_itself": 4, "bond_lengths_ang": {"H": [1.08], "C": [1.41, 1.42], "surface Al": [2.3]}, "height_over_the_clean_face's_outermost_heavy_atom_ang": 3.7, "binding_energy_eV": {"r²SCAN": 284.92, "RPBE": 284.86, "PBEsol": 284.94}, "shifts": [{"from": "free Pt(MeCp)Me3's C bonded to H, 2 C and Pt (the mean of 2 such atoms, at 290.23 eV in r²SCAN, which lie from 290.20 to 290.27)", "eV": {"r²SCAN": -1.24, "RPBE": -1.34, "PBEsol": -1.31}, "initial-state_part_in_r²SCAN_eV": 0.47, "final-state_part_in_r²SCAN_eV": -1.71}], "in_r²SCAN": {"bader_charge_without_and_with_the_hole_e": [-0.23, -1.33], "species'_gain_of_bader_electrons_with_the_hole": 0.57, "range_of_the_like_atoms'_initial-state_shifts_from_this_one_eV": [-0.11, 0.02], "correction_for_the_hole's_images_already_included_eV": -0.04}}, {"line": "C 1s", "atom": "C3", "which_is": "C in C6H7, bonded to 3 C, and to Al of the surface", "atoms_like_it_with_itself": 1, "bond_lengths_ang": {"C": [1.42, 1.42, 1.49], "surface Al": [2.3]}, "height_over_the_clean_face's_outermost_heavy_atom_ang": 4.1, "doubt": "The hole draws much of an electron from the slab, although it lies over 4 Å above the surface. That state may be weak in a spectrum, whose main line would then lie higher.", "binding_energy_eV": {"r²SCAN": 285.14, "RPBE": 285.07, "PBEsol": 285.2}, "shifts": [{"from": "free Pt(MeCp)Me3's C bonded to 3 C and Pt", "eV": {"r²SCAN": -1.32, "RPBE": -1.41, "PBEsol": -1.38}, "initial-state_part_in_r²SCAN_eV": 0.41, "final-state_part_in_r²SCAN_eV": -1.73}], "in_r²SCAN": {"bader_charge_without_and_with_the_hole_e": [-0.21, -1.3], "species'_gain_of_bader_electrons_with_the_hole": 0.6, "correction_for_the_hole's_images_already_included_eV": -0.05}}, {"line": "C 1s", "atom": "C4", "which_is": "C in C3H9Pt, bonded to 3 H and Pt", "atoms_like_it_with_itself": 2, "bond_lengths_ang": {"H": [1.09, 1.09, 1.09], "Pt": [2.13]}, "height_over_the_clean_face's_outermost_heavy_atom_ang": 2.4, "binding_energy_eV": {"r²SCAN": 283.45, "RPBE": 283.49, "PBEsol": 283.56}, "shifts": [{"from": "free Pt(MeCp)Me3's C bonded to 3 H and Pt", "eV": {"r²SCAN": -1.76, "RPBE": -1.8, "PBEsol": -1.72}, "initial-state_part_in_r²SCAN_eV": 0.5, "final-state_part_in_r²SCAN_eV": -2.26}], "in_r²SCAN": {"bader_charge_without_and_with_the_hole_e": [-0.18, -1.11], "species'_gain_of_bader_electrons_with_the_hole": 0.59, "correction_for_the_hole's_images_already_included_eV": -0.01}}, {"line": "C 1s", "atom": "C5", "which_is": "C in C3H9Pt, bonded to 3 H and Pt", "atoms_like_it_with_itself": 1, "bond_lengths_ang": {"H": [1.09, 1.09, 1.1], "Pt": [2.2]}, "height_over_the_clean_face's_outermost_heavy_atom_ang": 2.7, "binding_energy_eV": {"r²SCAN": 283.84, "RPBE": 283.87, "PBEsol": 283.95}, "shifts": [{"from": "free Pt(MeCp)Me3's C bonded to 3 H and Pt", "eV": {"r²SCAN": -1.37, "RPBE": -1.42, "PBEsol": -1.34}, "initial-state_part_in_r²SCAN_eV": 0.88, "final-state_part_in_r²SCAN_eV": -2.25}], "in_r²SCAN": {"bader_charge_without_and_with_the_hole_e": [-0.37, -1.2], "species'_gain_of_bader_electrons_with_the_hole": 0.57, "correction_for_the_hole's_images_already_included_eV": -0.01}}, {"line": "C 1s", "atom": "C6", "which_is": "C in C6H7, bonded to 3 H and C", "atoms_like_it_with_itself": 1, "bond_lengths_ang": {"H": [1.09, 1.09, 1.09], "C": [1.49]}, "height_over_the_clean_face's_outermost_heavy_atom_ang": 4.1, "doubt": "With a hole in every cell the work function is under 2 eV, so the species probably draws too many electrons. In one such test, putting the holes twice as far apart cut those by 30%, and the line by 0.11 eV. The hole draws much of an electron from the slab, although it lies over 4 Å above the surface. That state may be weak in a spectrum, whose main line would then lie higher.", "binding_energy_eV": {"r²SCAN": 285.6, "RPBE": 285.56, "PBEsol": 285.52}, "shifts": [{"from": "free Pt(MeCp)Me3's C bonded to 3 H and C", "eV": {"r²SCAN": -1.14, "RPBE": -1.2, "PBEsol": -1.18}, "initial-state_part_in_r²SCAN_eV": 0.45, "final-state_part_in_r²SCAN_eV": -1.59}], "in_r²SCAN": {"bader_charge_without_and_with_the_hole_e": [0.03, -1.12], "species'_gain_of_bader_electrons_with_the_hole": 0.5, "correction_for_the_hole's_images_already_included_eV": -0.11}}, {"line": "Al 2p3/2", "atom": "Al7", "which_is": "surface Al bonded to 3 Al, and to 5 C and Pt of the species", "atoms_like_it_with_itself": 1, "bond_lengths_ang": {"Al": [2.76, 2.76, 2.91], "species C": [2.25, 2.25, 2.3, 2.3, 2.31], "species Pt": [2.62]}, "height_over_the_clean_face's_outermost_heavy_atom_ang": 2.3, "binding_energy_eV": {"r²SCAN": 73.56, "RPBE": 73.55, "PBEsol": 73.55}, "shifts": [{"from": "the substrate's own line", "eV": {"r²SCAN": 0.91, "RPBE": 0.9, "PBEsol": 0.91}, "initial-state_part_in_r²SCAN_eV": 0.76, "final-state_part_in_r²SCAN_eV": 0.15}], "in_r²SCAN": {"bader_charge_without_and_with_the_hole_e": [1.38, 0.52], "correction_for_the_hole's_images_already_included_eV": 0.0}}, {"line": "Al 2p3/2", "atom": "Al8", "which_is": "surface Al bonded to 9 Al, and to Pt of the species", "atoms_like_it_with_itself": 1, "bond_lengths_ang": {"Al": "2.76 to 3.00", "species Pt": [2.52]}, "height_over_the_clean_face's_outermost_heavy_atom_ang": 0.0, "binding_energy_eV": {"r²SCAN": 72.7, "RPBE": 72.73, "PBEsol": 72.74}, "shifts": [{"from": "the substrate's own line", "eV": {"r²SCAN": 0.05, "RPBE": 0.09, "PBEsol": 0.1}, "initial-state_part_in_r²SCAN_eV": 0.03, "final-state_part_in_r²SCAN_eV": 0.02}], "in_r²SCAN": {"bader_charge_without_and_with_the_hole_e": [0.65, -1.01], "correction_for_the_hole's_images_already_included_eV": 0.0}}, {"line": "Al 2p3/2", "atom": "Al9", "which_is": "surface Al bonded to 9 Al, and to Pt of the species", "atoms_like_it_with_itself": 1, "bond_lengths_ang": {"Al": "2.82 to 2.99", "species Pt": [2.56]}, "height_over_the_clean_face's_outermost_heavy_atom_ang": 0.2, "binding_energy_eV": {"r²SCAN": 73.11, "RPBE": 73.11, "PBEsol": 73.11}, "shifts": [{"from": "the substrate's own line", "eV": {"r²SCAN": 0.45, "RPBE": 0.47, "PBEsol": 0.46}, "initial-state_part_in_r²SCAN_eV": 0.46, "final-state_part_in_r²SCAN_eV": -0.01}], "in_r²SCAN": {"bader_charge_without_and_with_the_hole_e": [0.77, -0.53], "correction_for_the_hole's_images_already_included_eV": 0.0}}, {"line": "Al 2p3/2", "atom": "Al10", "which_is": "surface Al bonded to 8 Al, and to Pt of the species", "atoms_like_it_with_itself": 1, "bond_lengths_ang": {"Al": "2.76 to 2.98", "species Pt": [2.53]}, "height_over_the_clean_face's_outermost_heavy_atom_ang": 0.0, "binding_energy_eV": {"r²SCAN": 72.79, "RPBE": 72.84, "PBEsol": 72.86}, "shifts": [{"from": "the substrate's own line", "eV": {"r²SCAN": 0.14, "RPBE": 0.19, "PBEsol": 0.22}, "initial-state_part_in_r²SCAN_eV": 0.18, "final-state_part_in_r²SCAN_eV": -0.04}], "in_r²SCAN": {"bader_charge_without_and_with_the_hole_e": [0.55, -0.88], "correction_for_the_hole's_images_already_included_eV": 0.0}}], "agreement_of_the_functionals": {"shifts_whose_sign_they_agree_on": 9, "shifts_whose_sign_they_disagree_on": 0, "other_shifts_within_0.1_eV_of_zero_in_one_or_more": 1, "their_mean_span": "0.06 eV, or 6% of the shifts' mean size"}, "clean_face's_top_atoms'_binding_energies_in_r²SCAN_eV": ["Al bonded to 9 Al, 0.0 Å deep: 72.58", "Al bonded to 12 Al, 2.3 Å deep: 72.63"], "structure": {"about": "In Å, with z along the outward normal. The atoms with lines are numbered, and the rest of the species and the slab's nearest atoms follow.", "cell_ang": [[11.281, 0.0, 0.0], [-5.641, 9.77, 0.0], [0.0, 0.0, 22.0]], "atoms": ["Pt1 0.00 0.00 0.00", "C2 -3.25 2.81 1.76", "C3 -1.03 3.37 2.09", "C4 1.70 1.20 0.46", "C5 -1.70 -1.20 0.71", "C6 0.23 4.15 2.16", "Al7 -1.64 2.02 0.32", "Al8 -0.17 1.58 -1.96", "Al9 -1.60 -0.95 -1.76", "Al10 1.27 -1.04 -1.93", "C -1.24 2.03 2.54", "C -2.29 3.83 1.60", "C -2.60 1.69 2.33", "H -0.47 1.39 2.95", "H 0.37 4.75 1.25", "H 1.10 3.51 2.27", "H 0.21 4.84 3.00", "H -2.46 4.81 1.17", "H -4.28 2.85 1.44", "H -3.06 0.74 2.55", "C 1.08 -1.43 1.19", "H 0.89 -1.14 2.22", "H 2.16 -1.38 1.00", "H 0.72 -2.44 1.02", "H 1.78 1.12 1.55", "H 2.63 0.81 0.03", "H 1.63 2.25 0.19", "H -2.74 -0.93 0.50", "H -1.59 -2.28 0.59", "H -1.53 -0.98 1.77", "Al -1.62 2.28 -4.21", "Al 1.24 2.26 -4.24", "Al -3.16 1.52 -1.92", "Al -1.64 3.91 -1.89", "Al 4.03 -0.98 -2.00", "Al 1.22 3.96 -2.03", "Al 2.64 -3.46 -1.99", "Al 2.62 -0.14 -4.24", "Al -3.01 -3.38 -2.01", "Al 1.23 -2.60 -4.29", "Al -0.19 -3.46 -2.03", "Al -0.19 -0.15 -4.23", "Al -4.44 -0.96 -1.99", "Al -2.99 -0.14 -4.25", "Al -1.58 -2.56 -4.28", "Al 5.34 1.47 -1.99"]}, "run_times": ["the ground state of a slab in VASP, in PBEsol and then RPBE and then r²SCAN (90 atoms): 1,061 s on 16 vCPUs (AMD EPYC).", "a core hole of a slab in VASP, in PBEsol and then RPBE and then r²SCAN, 10 runs (90 atoms): 402 to 945 s each on 16 vCPUs (AMD EPYC, Intel Xeon)."]}